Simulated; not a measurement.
{"formula": "Co5RhO8", "space_group": "R-3m", "property": "lattice thermal conductivity", "of": {"temperature_K": 300}, "method": {"name": "the phonons' Boltzmann equation with three-phonon, four-phonon and isotope scattering but none by spins, and wave-like tunnelling between branches, on forces from r²SCAN+U", "program": "The DFT code, phono3py 4.13 and FourPhonon 1.3, with our own scripts for the force constants", "known_error": "In our test of r²SCAN near 300 K on 44 crystals that are bonded in three dimensions, it lay typically 13% above single crystals' measured values and 50% above polycrystals', and one in ten was off by a factor of 2. None of those was a metal or a magnet, or held hydrogen."}, "notes": ["Co and Rh are ordered here on sites with like surroundings, over which a real sample may mix them at random. The conductivity is the ordered model's. Scattering by disorder is left out, so the disordered alloy's may be several times lower, above all where it mixes unlike masses.", "The conductivity is a mean over directions, for the perfect lattice as it is at 0 K, whether or not that survives to this temperature.", "The force constants were fitted to the forces in 46 randomly displaced supercells, with Born charges found by perturbation theory with PBEsol+U, on the crystal as relaxed in that, with a U of 3.32 eV on Co.", "The forces are those of the antiferromagnetic state that was calculated, at 0 K. Heat that the spins carry is left out, and so is their scattering of phonons. That scattering would lower the lattice's part, above all where the spins are disordered. In our test at 300 K, MnF₂, MnO and MnTe, and NiO and Fe₂O₃ with a U, came out at 0.7 to 1.4 times their measured conductivities, but Cr₂O₃ at 3.4 times.", "The strongest bonds set the cubic forces' share, which says little of a loosely held atom.", "The carriers' medians are weighted by the heat that each mode carries, and that of the free path needn't be the product of the other two. These medians follow whichever modes still carry the heat, so more scattering can raise them.", "Branches are counted from the lowest at each wavevector.", "The phonons' mesh has 729 wavevectors, and a listed mode's share of the heat is that of all its equivalent wavevectors together. The modes nearest Γ also stand for the longer waves that the mesh misses, so their shares, and those of the lowest frequencies, depend on the mesh.", "Tunnelling between branches is in the conductivity, and is left out of the shares of the heat and of the medians.", "The grains' walls are taken to scatter every phonon. The values by axis within one grain include tunnelling.", "An element's sites are numbered in the order in which the structure lists them.", "The heat capacity and the diffusivity too are the vibrations' alone.", "Wavevectors q are in the reciprocal axes of the conventional cell.", "The remaining notes are on the crystal's structure and ground state.", "In our tests on oxides, the gap in r²SCAN with a U missed measured ones by 0.5 eV on average, and was about as often too wide as too narrow.", "r²SCAN+U can choose the wrong magnetic order, or give one to a crystal that really has none."], "structure": {"cell": {"a": 5.742, "c": 14.481}, "sites": [["Co", "6c", 0, 0, 0.3736], ["Co", "9d", 0.5, 0, 0.5], ["Rh", "3a", 0, 0, 0], ["O", "6c", 0, 0, 0.2366], ["O", "18h", 0.152, 0.848, 0.0929]], "relaxed_in": "r²SCAN+U (U = 2.3 eV on Co)", "starting_structure": "a guess, made by putting other elements into another crystal's structure, and relaxing or resizing it with learned potentials"}, "values": {"conductivity_W_per_m_K": 60, "conductivity_by_axis_W_per_m_K": {"a": 56, "b": 56, "c": 68}, "isotopically_pure_conductivity_W_per_m_K": 60, "conductivity_in_100_nm_grains_W_per_m_K": 23, "conductivity_by_axis_within_one_100_nm_grain_W_per_m_K": {"a": 21, "b": 21, "c": 25}, "frequency_below_which_heat_is_carried_in_100_nm_grains_cm-1": {"50%": 131, "90%": 303}, "percent_of_heat_by_the_lowest_three_branches_in_100_nm_grains": 62, "lattice_thermal_diffusivity_mm2_per_s": 20, "isochoric_heat_capacity_MJ_per_m3_K": 2.98, "heat_carriers": {"median_free_path_nm": 210, "median_speed_km_per_s": 3.8, "median_lifetime_ps": 46, "percent_of_heat_capacity_that_carries_half_the_heat": 1.3}, "frequency_below_which_heat_is_carried_cm-1": {"50%": 92, "90%": 230}, "percent_of_heat_by_frequency_cm-1": {"0 to 50": 16, "50 to 100": 38, "100 to 150": 29, "150 to 200": 5, "200 to 250": 5, "250 to 300": 4, "over 300": 4}, "percent_of_heat_by_branch": {"1": 24, "2": 35, "3": 24, "4": 2, "5": 2, "6": 1, "7 to 42": 13}, "modes_that_carry_the_most_heat": [{"branch": 3, "at": "q = (1/9, 0, 0)", "equivalent_wavevectors": 6, "frequency_cm-1": 52, "speed_km_per_s": 7.0, "lifetime_ps": 130, "percent_of_heat": 4.6}, {"branch": 1, "at": "q = (1/9, 0, 0)", "equivalent_wavevectors": 6, "frequency_cm-1": 25, "speed_km_per_s": 3.5, "lifetime_ps": 330, "percent_of_heat": 2.9}, {"branch": 2, "at": "q = (1/9, 0, 0)", "equivalent_wavevectors": 6, "frequency_cm-1": 28, "speed_km_per_s": 3.8, "lifetime_ps": 270, "percent_of_heat": 2.8}, {"branch": 3, "at": "q = (1/9, 0, 1/3)", "equivalent_wavevectors": 6, "frequency_cm-1": 77, "speed_km_per_s": 7.0, "lifetime_ps": 80, "percent_of_heat": 2.6}, {"branch": 3, "at": "q = (0, 1/9, 1/3)", "equivalent_wavevectors": 6, "frequency_cm-1": 74, "speed_km_per_s": 6.9, "lifetime_ps": 70, "percent_of_heat": 2.2}, {"branch": 3, "at": "q = (0, 0, 1/3)", "equivalent_wavevectors": 2, "frequency_cm-1": 59, "speed_km_per_s": 7.6, "lifetime_ps": 130, "percent_of_heat": 2.1}, {"branch": 2, "at": "q = (1/9, 0, 1/3)", "equivalent_wavevectors": 6, "frequency_cm-1": 43, "speed_km_per_s": 4.0, "lifetime_ps": 190, "percent_of_heat": 2.1}, {"branch": 2, "at": "q = (0, 1/9, 1/3)", "equivalent_wavevectors": 6, "frequency_cm-1": 43, "speed_km_per_s": 4.0, "lifetime_ps": 190, "percent_of_heat": 2.0}], "heat_capacity_weighted_anharmonic_linewidth_percent_of_frequency": 0.36, "cubic_forces_at_classical_thermal_displacements_percent_of_harmonic": 14, "four_phonon_percent_of_heat_carrying_phonons_scattering": 4, "tunnelling_percent_of_conductivity": 1}, "ground_state": {"method": "r²SCAN+U", "program": "dft", "energy_above_hull_meV_per_atom": 3, "magnetic_order": "antiferromagnetic"}, "notes_on_the_results": {"notes": ["The conductivity would be 4% higher without four-phonon scattering, and unchanged in the relaxation-time approximation.", "Our own correction for the longest sound waves, which phono3py's mesh samples poorly, gives 12% of the conductivity.", "By the fitted force constants, the lowest optical mode at Γ is 191 cm⁻¹, moving the atoms mostly along c, with 92% of its kinetic energy on Co (92% on Co1); and the lowest mode of the waves that double the cell, at q = (1/2, 0, 1/2), is 102 cm⁻¹, moving the atoms mostly along c, with 48% of its kinetic energy on Co (29% on Co2 and 18% on Co1), 28% on Rh and 25% on O (20% on O2). A mode can be low because its atoms are heavy, so these shares needn't show which atom is held most loosely.", "A separate calculation of its harmonic spectrum, by frozen waves, found no imaginary mode at its own wavevectors."]}, "run_times": {"this_property": ["Drawing of randomly displaced supercells: 2 s on 4 vCPUs (AMD EPYC).", "r²SCAN+U single point, 50 runs (spin-polarised): from 3.6 min (112 atoms, 2×2×2 k-mesh) to 30 min (140 atoms, 12 k-points) on 16 vCPUs, summing to 8.0 h.", "PBEsol+U single point, 2 runs (28 atoms, 32 k-points, spin-polarised): 24 to 31 s each on 4 vCPUs (Intel Xeon).", "PBEsol+U single point (28 atoms, 196 k-points, spin-polarised): 24 s on 16 vCPUs (Intel Xeon).", "PBEsol+U search for the lowest filling of the orbitals (28 atoms, 16 k-points, spin-polarised, light settings): 4.4 min on 4 vCPUs (Intel Xeon).", "PBEsol+U relaxation (28 atoms, 32 k-points, spin-polarised, 5 steps): 9 s on 16 vCPUs (AMD EPYC).", "PBEsol+U single point with band energies, 2 runs (28 atoms, 196 k-points, spin-polarised): 29 s (bands at 23 k-points) and 50 s (bands at 47 k-points) on 16 vCPUs (Intel Xeon).", "PBEsol+U DFPT permittivity and Born charges with their ground state (28 atoms, 108 k-points, further k-points of its own for the field's response, spin-polarised): 4.6 min on 16 vCPUs (Intel Xeon).", "phono3py and FourPhonon, phonon Boltzmann transport with three-phonon scattering and randomly sampled four-phonon processes, after a fit of force constants to given forces (14 atoms, 729 three-phonon q-points): 5.0 min on 16 vCPUs (AMD EPYC).", "Together these used 131 vCPU-hours."]}}